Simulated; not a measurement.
{"formula": "Ag2HgSnS4", "space_group": "Pmn2_1", "property": "electronic permittivity and Born charges", "method": {"name": "HSE06 perturbation theory, with the ions held, on the structure from r²SCAN+rVV10", "program": "dft", "known_error": "In our tests of HSE06 on 19 crystals without moments, the electronic permittivity was typically 2% from the measured one, and at worst 35% too low."}, "notes": ["The structure's stability wasn't tested in HSE06.", "The values leave out spin–orbit coupling.", "The remaining notes are on the crystal's structure and ground state.", "r²SCAN+rVV10 puts Cu's and Ag's filled d levels too high, so such a compound's gap is typically 0.6 to 1.1 eV too narrow, and can close."], "caution": "Some of these results are doubtful; see the notes after them.", "structure": {"cell": {"a": 8.003, "b": 7.174, "c": 6.772}, "sites": [["Ag", "4b", 0.2545, 0.1692, 0], ["Hg", "2a", 0, 0.647, 0.0154], ["Sn", "2a", 0, 0.3323, 0.5142], ["S", "2a", 0, 0.3208, 0.158], ["S", "2a", 0, 0.6474, 0.6361], ["S", "4b", 0.243, 0.1636, 0.6296]], "relaxed_in": "r²SCAN+rVV10", "starting_structure": "a calculated one from the Materials Project"}, "values": {"electronic_permittivity": null, "refractive_index": null, "principal_refractive_indices": null, "birefringence": null, "reflectance_below_the_gap": null, "electronic_polarisability_Å3_per_formula_unit": null, "electronic_permittivity_tensor": null, "born_charges_e": null}, "ground_state": {"method": "r²SCAN+rVV10", "program": "dft", "energy_above_hull_meV_per_atom": 17, "magnetic_order": "none"}, "notes_on_the_results": {"notes": ["The numbers that follow are only as calculated, and are too unsure to count as results. The response to a field didn't converge with the k-points of our usual mesh, and no finer one was run.", "Electronic permittivity ε∞, with the ions held: 6.21 along a, 6.24 along b and 6.60 along c, with a mean of 6.35. Well below the gap and above the vibrations, the mean gives a refractive index of 2.520, and the birefringence is 0.078.", "Born charges in e, as means over directions: Ag +1.13, Hg +2.61 (principal values +2.20, +2.75 and +2.87), Sn +3.07 (principal values +2.58, +3.30 and +3.32), S1 −1.96 (principal values −2.94, −1.67 and −1.25), S2 −1.94 (principal values −2.83, −1.75 and −1.25), S3 −2.01 (principal values −2.84, −1.79 and −1.41).", "Where the gap without exact exchange is narrow or closed, as it is here, HSE06's electronic permittivity can be far off."]}, "run_times": {"this_property": ["HSE06 single point (16 atoms, 24 k-points): 36 s on 16 vCPUs (AMD EPYC).", "HSE06 DFPT permittivity and Born charges with their ground state (16 atoms, 24 k-points): 13 min on 32 vCPUs (AMD EPYC).", "Together these used 7.3 vCPU-hours."]}}